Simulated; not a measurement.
{"formula": "Co(OH)F", "space_group": "R3m", "property": "electric field gradients and quadrupole couplings", "method": {"name": "r²SCAN+U+rVV10 (U = 2.3 eV on Co)", "program": "dft", "known_error": "In our tests on 74 crystals, none a known magnet or with a U, 83 quadrupole couplings lay typically 10% from the measured ones, but small ones can be far off, and in four salts with nearly degenerate d orbitals Fe's Mössbauer splittings were mostly 1.6 to 3 times too large."}, "notes": ["The gradients are for atoms at rest. Vzz is the tensor's principal value of largest size. A coupling is the size of eQVzz/h, for the isotope's tabulated quadrupole moment Q (Stone, IAEA, INDC(NDS)-0833, 2021).", "The gradients are those of the magnetic state, whose order, uneven filling of the orbitals or slight distortion can give a site a gradient or an asymmetry that the structure's symmetry forbids. Where it makes a site's atoms differ, the largest is given. An NQR line leaves out the hyperfine field of that order, which would split it.", "Our tests had no ²H. Where water or a CH₃, NH₃ or NH₄ group turns, a measured coupling is an average, and can be far smaller.", "The remaining notes are on the crystal's structure and ground state.", "In our tests on oxides, the gap in r²SCAN with a U missed measured ones by 0.5 eV on average, and was about as often too wide as too narrow.", "r²SCAN+U+rVV10 can choose the wrong magnetic order, or give one to a crystal that really has none."], "caution": "The crystal's structure or ground state is in some doubt; see the notes after the results.", "structure": {"cell": {"a": 3.162, "c": 14.069}, "sites": [["Co", "3a", 0, 0, 0], ["O", "3a", 0, 0, 0.396], ["H", "3a", 0, 0, 0.4654], ["F", "3a", 0, 0, 0.5861]], "relaxed_in": "r²SCAN+U+rVV10 (U = 2.3 eV on Co)", "starting_structure": "a calculated one from the Alexandria database"}, "values": {"sites": {"Co": {"Vzz_1e21_V_per_m2": 10.5, "asymmetry": 0.0, "Vzz_axis": "along c", "isotope": "59Co", "quadrupole_coupling_size_MHz": 106, "highest_NQR_line_MHz": 22.8}, "O": {"Vzz_1e21_V_per_m2": 9.66, "asymmetry": 0.0, "isotope": "17O", "quadrupole_coupling_size_MHz": 5.98, "highest_NQR_line_MHz": 1.79}, "H": {"Vzz_1e21_V_per_m2": 3.61, "asymmetry": 0.0, "isotope": "2H", "quadrupole_coupling_size_MHz": 0.25, "highest_NQR_line_MHz": 0.187}, "F": {"Vzz_1e21_V_per_m2": -0.39, "asymmetry": 0.0}}}, "ground_state": {"method": "r²SCAN+U+rVV10", "program": "dft", "energy_above_hull_meV_per_atom": 12, "magnetic_order": "antiferromagnetic", "kind_of_order_is_decided_in_this_method": false}, "notes_on_the_results": {"notes": ["By Löwdin's projections, Co's d orbitals hold 7.21 electrons, and dxy + dx²−y² − (dxz + dyz)/2 − dz² is +0.24, with z along the axis of Vzz. These counts move charge from anions to cations, so they compare only between sites with like neighbours, and to about 0.03 electron. A positive imbalance makes Vzz more positive, but uneven p orbitals, which aren't counted, often outweigh it.", "The remaining notes are on the crystal's structure and ground state.", "The crystal lies 12 meV per atom above another structure of this formula, one from our own calculations in space group Pmn2_1.", "The magnetic order is undecided, since the lowest states are too close to rank with confidence.", "The gap depends on the order: in r²SCAN+U+rVV10 and on the same k-points, another state, with a net moment of 3.0 μB per formula unit, has a gap that is 0.07 eV narrower.", "The electrons with a U may settle in several states, and this is the lowest that a search found in this cell."]}, "run_times": {"this_property": ["r²SCAN+U+rVV10 single point with electric field gradients (8 atoms, 675 k-points, spin-polarised): 36 s on 4 vCPUs (Intel Xeon).", "r²SCAN+U+rVV10 single point (8 atoms, 675 k-points, spin-polarised): 54 s on 4 vCPUs (Intel Xeon).", "Together these used 6.0 vCPU-minutes."]}}